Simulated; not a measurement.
{"formula": "Sr2CuO2Cl", "space_group": "R-3m", "property": "dielectric response", "method": {"name": "r²SCAN perturbation theory, at 0 K", "program": "dft", "known_error": "In our tests against measurements, in r²SCAN, electronic permittivities under 5, in transition metals' compounds, were typically 10% off (4 crystals), and static ones under 20 were 4% off (85, mostly measured at room temperature)."}, "notes": ["Our six compounds of Cu had electronic permittivities 15 to 38% too high.", "The indices and the reflectance, at normal incidence, hold well below the gap and above the vibrations, and the polarisability is by Clausius and Mossotti's relation. A single permittivity is a mean over directions, and the single index and the reflectance follow from the mean electronic permittivity. The principal indices are listed lowest first, and the birefringence is their spread.", "Tensors have x along a and y in the plane of a and b, and a Born tensor is that of the atom at its site's listed position, with a row for each direction of the field.", "The listed frequencies are harmonic, at Γ and transverse, with each degenerate set given once. Stability away from Γ wasn't calculated.", "The remaining notes are on the crystal's structure and ground state.", "r²SCAN puts Cu's and Ag's filled d levels too high, so such a compound's gap is typically 0.8 to 1.5 eV too narrow, and can close."], "structure": {"cell": {"a": 4.012, "c": 27.456}, "sites": [["Sr", "6c", 0, 0, 0.2441], ["Cu", "3a", 0, 0, 0], ["O", "6c", 0, 0, 0.0653], ["Cl", "3b", 0, 0, 0.5]], "relaxed_in": "r²SCAN", "starting_structure": "a measured one from the Crystallography Open Database"}, "values": {"static_permittivity": 7.35, "electronic_permittivity": 3.48, "ionic_permittivity": 3.87, "refractive_index": 1.86, "principal_refractive_indices": [1.796, 1.897, 1.897], "birefringence": 0.101, "reflectance_below_the_gap": 0.091, "electronic_polarisability_Å3_per_formula_unit": 13.8, "static_permittivity_tensor": [[7.4, 0, 0], [0, 7.4, 0], [0, 0, 7.24]], "electronic_permittivity_tensor": [[3.6, 0, 0], [0, 3.6, 0], [0, 0, 3.23]], "born_charges_e": [{"site": "Sr", "mean": 2.43, "tensor": [[2.56, 0, 0], [0, 2.56, 0], [0, 0, 2.16]]}, {"site": "Cu", "mean": 0.06, "tensor": [[-0.57, 0, 0], [0, -0.57, 0], [0, 0, 1.32]]}, {"site": "O", "mean": -1.82, "tensor": [[-1.69, 0, 0], [0, -1.69, 0], [0, 0, -2.08]]}, {"site": "Cl", "mean": -1.27, "tensor": [[-1.17, 0, 0], [0, -1.17, 0], [0, 0, -1.47]]}], "infrared_active_frequencies_cm-1": [114, 137, 164, 183, 356, 647], "permittivity_that_each_adds": [0.5, 1.14, 1.1, 0.08, 0.9, 0.15], "other_optical_frequencies_cm-1": [59, 148, 324, 623], "highest_polar_longitudinal_frequency_cm-1": 694}, "ground_state": {"method": "r²SCAN", "program": "dft", "energy_above_hull_meV_per_atom": 0, "magnetic_order": "none"}, "notes_on_the_results": {"notes": ["Of the 3.87 that the ions add to the mean permittivity, 1.14 comes from the vibration at 137 cm⁻¹ (kinetic energy 63% Cu and 31% Sr), 1.10 from that at 164 cm⁻¹ (42% Sr, 32% Cu, 15% O and 10% Cl) and 0.90 from that at 356 cm⁻¹ (89% O). The lowest vibration that adds 0.1 or more is at 114 cm⁻¹ (83% Cl and 14% Cu), and adds 0.50. The polar vibrations' mean frequency, weighted by what each adds and taken over inverse squares, is 161 cm⁻¹.", "The lowest optical vibration's kinetic energy is 85% Sr and 15% O, and the highest one's 70% O and 30% Cu.", "The structure's symmetry forbids piezoelectricity.", "The remaining notes are on the crystal's structure and ground state.", "The crystal's relaxation began in space group P3_121 with 18 atoms in the primitive cell, and ended within 0.03 Å of the higher symmetry of space group R-3m."]}, "run_times": {"this_property": ["r²SCAN DFPT Γ-point phonons, permittivity and Born charges with their ground state (6 atoms, 121 k-points, further k-points of its own for the field's response): 21 s on 4 vCPUs (Intel Xeon 6975P-C)."]}}